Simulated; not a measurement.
{"formula": "GdPaRu2", "space_group": "P4/mmm", "property": "electric field gradients and quadrupole couplings", "method": {"name": "r²SCAN", "program": "dft", "known_error": "In our tests on 74 crystals, none a known magnet or with a U, 83 quadrupole couplings lay typically 10% from the measured ones, but small ones can be far off, and in four salts with nearly degenerate d orbitals Fe's Mössbauer splittings were mostly 1.6 to 3 times too large."}, "notes": ["The gradients are for atoms at rest. Vzz is the tensor's principal value of largest size. A coupling is the size of eQVzz/h, for the isotope's tabulated quadrupole moment Q (Stone, IAEA, INDC(NDS)-0833, 2021).", "Spin–orbit coupling is left out, which can move the gradients at and beside Gd and Pa. In our tests it moved some heavy elements' by next to nothing, and Bi's in Bi₂Se₃ by over half.", "The gradient at Gd is less sure than the known error says: in our tests on three metals, Gd's was 0.4 to 1.6 times the measured one.", "The gradients are those of the magnetic state, whose order, uneven filling of the orbitals or slight distortion can give a site a gradient or an asymmetry that the structure's symmetry forbids. Where it makes a site's atoms differ, the largest is given. An NQR line leaves out the hyperfine field of that order, which would split it.", "The remaining notes are on the crystal's structure and ground state.", "Few compounds of Pa have been made, so a missing competing phase is likelier than usual.", "DFT can miss strong correlation in the 5f bands of protactinium, so the real states at the Fermi level may be quite different.", "r²SCAN can choose the wrong magnetic order in a metal."], "caution": "Some of these results are doubtful; see the notes after them.", "structure": {"cell": {"a": 3.415, "c": 6.985}, "sites": [["Gd", "1a", 0, 0, 0], ["Pa", "1b", 0, 0, 0.5], ["Ru", "2h", 0.5, 0.5, 0.2875]], "relaxed_in": "r²SCAN", "starting_structure": "a calculated one from the Open Quantum Materials Database"}, "values": {"sites": {"Gd": {"Vzz_1e21_V_per_m2": -1.49, "asymmetry": 0.0, "Vzz_axis": "along c (towards a neighbouring Pa)", "isotope": "155Gd", "quadrupole_coupling_size_MHz": 45.7, "highest_NQR_line_MHz": 22.9}, "Pa": {"Vzz_1e21_V_per_m2": null}, "Ru": {"Vzz_1e21_V_per_m2": -1.69, "asymmetry": 0.0, "isotope": "101Ru", "quadrupole_coupling_size_MHz": 18.8, "highest_NQR_line_MHz": 5.65}}}, "ground_state": {"method": "r²SCAN", "program": "dft", "energy_above_hull_meV_per_atom": 39, "magnetic_order": "ferromagnetic"}, "notes_on_the_results": {"notes": ["In 10²¹ V/m², Vzz comes out as −8.72 (asymmetry 0.00) at Pa. That isn't given as a value, since the f shell may be partly filled, and this calculation can't be relied on for which of its orbitals are filled.", "At Ru, a coarser mesh of k-points may change the gradient by up to a quarter, or by 0.04 × 10²¹ V/m² where it is small."]}, "run_times": {"this_property": ["r²SCAN single point with electric field gradients, 2 runs (4 atoms, spin-polarised): 92 s (4,624 k-points) and 1.8 min (12,500 k-points) on 16 vCPUs."]}}